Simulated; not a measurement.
{"formula": "MgSc2Te4", "space_group": "Fd-3m", "property": "lattice thermal conductivity", "of": {"temperature_K": 600}, "method": {"name": "the phonons' Boltzmann equation with three-phonon, four-phonon and isotope scattering, and wave-like tunnelling between branches, on forces from r²SCAN+rVV10", "program": "The DFT code, phono3py 4.13 and FourPhonon 1.3, with our own scripts for the force constants", "known_error": "In our test of r²SCAN near 300 K on 44 crystals that are bonded in three dimensions, it lay typically 13% above single crystals' measured values and 50% above polycrystals', and one in ten was off by a factor of 2."}, "notes": ["The crystal is taken as perfectly ordered, and any mixing of its elements on one kind of site, as in a solid solution, would usually lower the conductivity, and greatly if their masses differ widely.", "The conductivity is a mean over directions, for the perfect lattice as it is at 0 K, whether or not that survives to this temperature.", "The force constants were fitted to the forces in 44 randomly displaced supercells, with Born charges found by perturbation theory with r²SCAN.", "The strongest bonds set the cubic forces' share, which says little of a loosely held atom.", "The carriers' medians are weighted by the heat that each mode carries, and that of the free path needn't be the product of the other two. These medians follow whichever modes still carry the heat, so more scattering can raise them.", "Branches are counted from the lowest at each wavevector.", "The phonons' mesh has 729 wavevectors, and a listed mode's share of the heat is that of all its equivalent wavevectors together. The modes nearest Γ also stand for the longer waves that the mesh misses, so their shares, and those of the lowest frequencies, depend on the mesh. The four-phonon rates are sampled at random, so the lifetime and share of a mode that is scattered mostly that way can be far off.", "Tunnelling between branches is in the conductivity, and is left out of the shares of the heat and of the medians.", "Wavevectors q are in the reciprocal axes of the conventional cell.", "The values leave out spin–orbit coupling.", "The remaining notes are on the crystal's structure and ground state.", "Without spin–orbit coupling, a narrow gap in r²SCAN+rVV10 of a compound of Sb, Te, Hg or Tl can be too wide as well as too narrow.", "With spin–orbit coupling a gap in r²SCAN+rVV10 is usually too narrow, so it needn't be nearer the real one than the gap without."], "structure": {"origin_choice": 2, "cell": {"a": 12.054}, "sites": [["Mg", "8a", 0.125, 0.125, 0.125], ["Sc", "16d", 0.5, 0.5, 0.5], ["Te", "32e", 0.2573, 0.2573, 0.2573]], "relaxed_in": "r²SCAN+rVV10", "starting_structure": "a calculated one, made by putting other elements into a structure from the Materials Project or the Crystallography Open Database and relaxing it with the learned potential PET-OMat"}, "values": {"conductivity_W_per_m_K": 1.8, "isotopically_pure_conductivity_W_per_m_K": 1.8, "conductivity_in_100_nm_grains_W_per_m_K": 1.2, "frequency_below_which_heat_is_carried_in_100_nm_grains_cm-1": {"50%": 36, "90%": 94}, "percent_of_heat_by_the_lowest_three_branches_in_100_nm_grains": 65, "lattice_thermal_diffusivity_mm2_per_s": 1.4, "isochoric_heat_capacity_MJ_per_m3_K": 1.31, "heat_carriers": {"median_free_path_nm": 48, "median_speed_km_per_s": 1.7, "median_lifetime_ps": 18, "percent_of_heat_capacity_that_carries_half_the_heat": 0.72}, "frequency_below_which_heat_is_carried_cm-1": {"50%": 29, "90%": 75}, "percent_of_heat_by_frequency_cm-1": {"0 to 20": 28, "20 to 40": 42, "40 to 60": 12, "60 to 80": 10, "80 to 100": 2, "100 to 120": 1, "120 to 140": 1, "over 140": 5}, "percent_of_heat_by_branch": {"1": 23, "2": 33, "3": 19, "4": 0, "5": 2, "6": 4, "7 to 42": 18}, "modes_that_carry_the_most_heat": [{"branch": 3, "at": "q = (1/9, 1/9, 1/9)", "equivalent_wavevectors": 8, "frequency_cm-1": 22, "speed_km_per_s": 3.9, "lifetime_ps": 40, "percent_of_heat": 7.1}, {"branch": 2, "at": "q = (1/9, 1/9, 1/9)", "equivalent_wavevectors": 8, "frequency_cm-1": 9, "speed_km_per_s": 1.6, "lifetime_ps": 140, "percent_of_heat": 4.5}, {"branch": 1, "at": "q = (1/9, 1/9, 1/9)", "equivalent_wavevectors": 8, "frequency_cm-1": 9, "speed_km_per_s": 1.6, "lifetime_ps": 140, "percent_of_heat": 4.5}, {"branch": 2, "at": "q = (2/9, 0, 0)", "equivalent_wavevectors": 6, "frequency_cm-1": 13, "speed_km_per_s": 2.0, "lifetime_ps": 120, "percent_of_heat": 4.1}, {"branch": 1, "at": "q = (2/9, 0, 0)", "equivalent_wavevectors": 6, "frequency_cm-1": 13, "speed_km_per_s": 2.0, "lifetime_ps": 120, "percent_of_heat": 4.1}, {"branch": 3, "at": "q = (1/3, 1/9, 1/9)", "equivalent_wavevectors": 24, "frequency_cm-1": 37, "speed_km_per_s": 3.2, "lifetime_ps": 15, "percent_of_heat": 3.7}, {"branch": 3, "at": "q = (2/9, 0, 0)", "equivalent_wavevectors": 6, "frequency_cm-1": 22, "speed_km_per_s": 3.4, "lifetime_ps": 32, "percent_of_heat": 3.1}, {"branch": 3, "at": "q = (2/9, 2/9, 0)", "equivalent_wavevectors": 12, "frequency_cm-1": 33, "speed_km_per_s": 3.4, "lifetime_ps": 19, "percent_of_heat": 2.9}], "heat_capacity_weighted_anharmonic_linewidth_percent_of_frequency": 3.5, "that_linewidth_without_four_phonon_scattering_percent": 2.1, "cubic_forces_at_classical_thermal_displacements_percent_of_harmonic": 29, "four_phonon_percent_of_heat_carrying_phonons_scattering": 20, "tunnelling_percent_of_conductivity": 10}, "ground_state": {"method": "r²SCAN+rVV10", "program": "dft", "energy_above_hull_meV_per_atom": 8, "magnetic_order": "none"}, "notes_on_the_results": {"notes": ["The conductivity would be 26% higher without four-phonon scattering, and unchanged in the relaxation-time approximation.", "Our own correction for the longest sound waves, which phono3py's mesh samples poorly, gives 12% of the conductivity.", "The grains' walls are taken to scatter every phonon. The conductivity in grains includes 0.18 W/(m K) of tunnelling, which was calculated again with the walls' scattering added to the modes' widths.", "Tunnelling isn't calculated again for the mean values without four-phonon scattering and with one isotope of each element, but is held at 0.19 W/(m K).", "By the fitted force constants, the lowest optical mode at Γ is 50 cm⁻¹, with 83% of its kinetic energy on Te and 17% on Sc; and the lowest mode of the waves that double the cell, at L, is 30 cm⁻¹, moving the atoms mostly across the wavevector, with 83% of its kinetic energy on Te and 15% on Sc. Under 40 cm⁻¹ the fit can be off by tens of cm⁻¹, and can hide a weak instability. A mode can be low because its atoms are heavy, so these shares needn't show which atom is held most loosely.", "A separate calculation of its harmonic spectrum, by frozen waves, found no imaginary mode at its own wavevectors."]}, "run_times": {"this_property": ["Drawing of randomly displaced supercells: 1 s on 4 vCPUs (Intel Xeon).", "r²SCAN+rVV10 single point, 48 runs: from 6 s (42 atoms, 4 k-points) to 46 s (70 atoms, 2×2×2 k-mesh) on 16 vCPUs (AMD EPYC), summing to 16 min.", "r²SCAN DFPT permittivity and Born charges with their ground state (14 atoms, 5×5×5 k-mesh, further k-points of its own for the field's response): 1.9 min on 4 vCPUs (AMD EPYC).", "phono3py and FourPhonon, phonon Boltzmann transport with three-phonon scattering and randomly sampled four-phonon processes, after a fit of force constants to given forces (14 atoms, 729 three-phonon q-points): 92 s on 16 vCPUs (AMD EPYC).", "Together these used 4.9 vCPU-hours."]}}